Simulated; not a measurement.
{"formula": "BaSrSn", "space_group": "Pnma", "property": "surface energy and band edges", "of": {"face": "(0 0 1)", "termination": "Ba, with Sn at 0.75 Å beneath it as cut"}, "method": {"name": "r²SCAN on a slab, with HSE06 for the band edges that are marked so", "program": "dft", "known_error": "In our tests on ten faces, ionisation energies were on average 0.4 eV off in HSE06 and 0.8 in r²SCAN, and up to 1.1 and 1.7 too low (MgO), and seven faces' affinities 0.3 and 0.4 eV off on average, and up to 0.9 and 1.2; the surface energy is untested."}, "notes": ["The cut breaks 8.1 Ba–Sn (3.99 Å) and 4.1 Sr–Sn (3.40 Å) bonds per nm², besides 12.2 Ba–Sr (4.00 to 4.17 Å) contacts, for the two new faces together.", "The slab is bare and stoichiometric. A learned potential (PET-OMat) chose its cut and starting positions, from which r²SCAN relaxed it, with its middle held. A reconstruction may have been missed.", "The values leave out spin–orbit coupling."], "caution": "The crystal's structure or ground state is in some doubt; see the notes after the results.", "structure": {"cell": {"a": 8.955, "b": 5.484, "c": 10.153}, "sites": [["Ba", "4c", 0.0228, 0.25, 0.1797], ["Sr", "4c", 0.1474, 0.25, 0.5754], ["Sn", "4c", 0.2643, 0.25, 0.8944]], "relaxed_in": "r²SCAN", "starting_structure": "a calculated one from the Alexandria database", "slab": {"atoms": 36, "thickness_A": 30.5, "surface_cell": {"a": 5.48, "b": 8.96, "gamma": 90.0}}}, "values": {"surface_energy_J_per_m2": 0.53, "ionisation_energy_eV": 2.22, "electron_affinity_eV": 1.9, "ionisation_energy_hse06_eV": 2.34, "electron_affinity_hse06_eV": 1.88, "gap_at_face_eV": 0.31, "tensile_surface_stress_averaged_over_directions_N_per_m": 0.1, "outer_atoms_move_out_from_slab_middle_A": {"Ba": -0.08}}, "ground_state": {"method": "r²SCAN", "program": "dft", "energy_above_hull_meV_per_atom": 0, "magnetic_order": "none"}, "notes_on_the_results": {"notes": ["The remaining notes are on the crystal's structure and ground state.", "In r²SCAN, a gap as narrow as this crystal's is often half the real one, or less."]}, "run_times": {"this_property": ["The learned potential PET-OMat, first guess at the structure, which DFT may not use (12 atoms): 6 s on 4 vCPUs (AMD EPYC).", "The learned potential PET-OMat, screening and relaxations of candidate slabs, 3 runs (at most 128 atoms): from 34 s (1 face) to 3.0 min (13 faces) on 16 vCPUs (Intel Xeon), summing to 4.1 min.", "r²SCAN relaxation in a fixed cell, 6 runs (cell with vacuum): from 26 s to 38 s (both of those: 24 atoms, 15 k-points, 5 steps) on 16 vCPUs (Intel Xeon), summing to 3.1 min.", "r²SCAN single point, 6 runs (cell with vacuum): from 22 s (36 atoms, 18 k-points) to 51 s (36 atoms, 24 k-points) on 16 vCPUs (Intel Xeon), summing to 3.0 min.", "r²SCAN single point, 6 runs: from 29 s (12 atoms, 72 k-points) to 41 s (24 atoms, 6 k-points, cell with vacuum) on 4 vCPUs (Intel Xeon), summing to 3.6 min.", "r²SCAN single point with band energies, 3 runs (36 atoms, cell with vacuum): from 60 s (18 k-points, bands at 18 k-points) to 91 s (24 k-points, bands at 22 k-points) on 16 vCPUs (Intel Xeon), summing to 4.0 min.", "r²SCAN single point with band energies, 2 runs (12 atoms, bands at 1 k-point): 22 s (54 k-points) and 25 s (45 k-points) on 4 vCPUs (Intel Xeon).", "HSE06 single point with band energies (12 atoms, 45 k-points, bands at 3 k-points): 19 s on 32 vCPUs (Intel Xeon).", "HSE06 single point, 3 runs (24 atoms, 6 k-points, cell with vacuum): 77 to 93 s each on 16 vCPUs (Intel Xeon), summing to 4.2 min.", "Together these used 5.4 vCPU-hours.", "These runs were for 3 cuts of its faces together."]}}